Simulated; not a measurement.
{"formula": "VCu5Au6", "space_group": "Immm", "property": "relaxed structure and formation energy", "method": {"name": "r²SCAN", "program": "our DFT code", "known_error": "On magnetic metals in our tests, it missed measured formation enthalpies by 0.08 eV per atom and volumes by 2% on average. Its competing phases and elements may have used any of our builds. Put on one zero, their energies agreed within 0.13 meV per atom in nine of ten, but about one magnetic run in fifty ended in another state."}, "notes": ["A learned potential took the relaxation's first steps, and DFT finished it. No distortion of lower symmetry was looked for, except any that an order of spins or orbitals brings, so the crystal may be unstable against one.", "The values with spin–orbit coupling rest on a further run, with no atom moved and the spins started along c. All the others leave it out. In our tests on six compounds, our DFT code and VASP differed by 0.01 eV per atom on average in the coupling's effect on the formation energy.", "The hull is built from a list of measured and predicted phases of these elements, in the same method. Most of those were relaxed by a learned potential and then loosely by DFT, which in a few left the potential's cell as it was.", "In our tests the cohesive energies of 22 transition metals missed by 0.4 eV per atom on average, and a compound carries its elements' errors in proportion.", "The states at the Fermi level are averaged over about 0.1 eV.", "A label such as Cu1 counts that element's sites, in the structure's order.", "The formation energy is relative to bcc V, fcc Cu and fcc Au.", "Our list of phases has no other structure of this formula, so none was compared.", "r²SCAN can give a metal moments that are too large, or that the real one lacks, and can choose the wrong order."], "caution": "Some of these results are doubtful; see the notes after them.", "structure": {"cell": {"a": 4.132, "b": 6.996, "c": 12.351}, "sites": [["V", "2a", 0, 0, 0], ["Cu", "2d", 0.5, 0, 0.5], ["Cu", "4i", 0, 0, 0.3301], ["Cu", "4j", 0.5, 0, 0.1591], ["Au", "4h", 0, 0.2388, 0.5], ["Au", "8l", 0, 0.256, 0.1689]], "relaxed_in": "r²SCAN", "before_relaxation": {"source": "a calculated one from the Alexandria database", "space_group": "Immm", "cell": {"a": 4.249, "b": 6.855, "c": 12.655}, "sites": [["V", "2a", 0, 0, 0], ["Cu", "2d", 0.5, 0, 0.5], ["Cu", "4i", 0, 0, 0.3306], ["Cu", "4j", 0.5, 0, 0.1594], ["Au", "4h", 0, 0.241, 0.5], ["Au", "8l", 0, 0.2546, 0.1683]]}}, "values": {"formation_energy_eV_per_atom": -0.042, "energy_above_hull_meV_per_atom": 38, "cohesive_energy_eV_per_atom": 3.77, "band_gap_eV": 0.0, "states_at_fermi_level_per_eV_per_atom": 0.34, "unenhanced_sommerfeld_coefficient_mJ_per_K2_per_mol_of_atoms": 0.81, "density_g_per_cm3": 14.42, "volume_Å3_per_atom": 14.87, "magnetic_order": "antiferromagnetic", "kind_of_order_is_decided_in_this_method": true, "net_moment_μB_per_formula_unit": 0.0, "formation_energy_with_spin_orbit_eV_per_atom": -0.057, "band_gap_with_spin_orbit_eV": 0.0, "states_at_fermi_level_with_spin_orbit_per_eV_per_atom": 0.36, "dimensions_of_bonding": 3, "is_polar": false, "nearest_neighbours_Å": {"Cu–Au": 2.66, "V–Au": 2.75}, "neighbours": {"V": "8 Au (4 at 2.75 and 4 at 2.76 Å) and 4 Cu at 2.85 Å [cuboctahedron]", "Cu1": "8 Au (4 at 2.66 and 4 at 2.70 Å) and 4 Cu at 2.94 Å [cuboctahedron]", "Cu2": "8 Au at 2.68 Å and 4 Cu (2 at 2.94 and 2 at 2.95 Å) [cuboctahedron]", "Cu3": "8 Au (2 at 2.68, 2 at 2.72 and 4 at 2.74 Å), 2 V at 2.85 Å and 2 Cu at 2.95 Å [cuboctahedron]", "Au1": "6 Cu (2 at 2.66 and 4 at 2.68 Å), 2 V at 2.76 Å and 4 Au at 2.94 Å", "Au2": "7 Cu at 2.68 to 2.74 Å, 1 V at 2.75 Å and 4 Au (2 at 2.88 and 2 at 2.94 Å) [cuboctahedron]"}, "lowest_mixture_of_other_formulas": [{"formula": "CuAu", "space_group": "P4/mmm", "share_of_atoms": 0.583, "formation_energy_eV_per_atom": -0.055, "structure_is_from": "the Materials Project"}, {"formula": "VAu2", "space_group": "Immm", "share_of_atoms": 0.25, "formation_energy_eV_per_atom": -0.168, "structure_is_from": "the Materials Project"}, {"formula": "Cu3Au", "space_group": "Pm-3m", "share_of_atoms": 0.167, "formation_energy_eV_per_atom": -0.041, "structure_is_from": "the Materials Project"}], "energy_above_that_mixture_meV_per_atom": 38}, "notes_on_the_results": {"notes": ["In its magnetic order, a distortion strains the crystal by up to 0.2%, which is averaged out in the structure that is given."]}, "run_times": {"relaxation_and_ground_state": ["The learned potential PET-OMat, first guess at the structure, which DFT may not use (12 atoms): 13 s on 4 vCPUs (AMD EPYC).", "Our DFT code, r²SCAN single point, 3 runs (12 atoms): from 18 s (192 k-points, light settings) to 31 s (192 k-points, spin-polarised, light settings) on 4 vCPUs (Intel Xeon), summing to 68 s.", "Our DFT code, r²SCAN single point, 9 runs (spin-polarised): from 7 s (12 atoms, 240 k-points, light settings) to 88 s (24 atoms, 240 k-points) on 16 vCPUs, summing to 4.4 min.", "Our DFT code, r²SCAN relaxation, 2 runs (spin-polarised): 14 s (12 atoms, 243 k-points, 6 steps) and 80 s (24 atoms, 240 k-points, 5 steps) on 16 vCPUs (AMD EPYC).", "Our DFT code, r²SCAN single point with band energies (24 atoms, 240 k-points, bands at 164 k-points, spin-polarised): 82 s on 16 vCPUs (AMD EPYC).", "Our DFT code, r²SCAN single point with density of states (24 atoms, 60 k-points, 480-point k-mesh for the density of states, spin-polarised): 52 s on 16 vCPUs (AMD EPYC).", "Our DFT code, r²SCAN+SOC single point with density of states (24 atoms, 60 k-points, 480-point k-mesh for the density of states): 7.0 min on 16 vCPUs (Intel Xeon).", "Together these used 4.1 vCPU-hours."]}}